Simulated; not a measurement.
{"formula": "LaNCl3", "space_group": "P-1", "property": "effective masses", "method": {"name": "r²SCAN+rVV10 without spin–orbit coupling or phonons, as the bare bands' conductivity masses, averaged over each edge's carriers at 300 K", "program": "The DFT code and BoltzTraP2 26.3.1"}, "notes": ["A carrier's mass is the harmonic mean over directions.", "The distance to the next band is the least at one k-point, among the states within 0.1 eV of the edge.", "A density-of-states mass gives the effective density of states at 300 K, and can lie under the conductivity mass where a band isn't parabolic.", "Values are capped at 50 mₑ. A heavier mass is only rough, and the interpolation's noise can make it far too light.", "Coordinates of k are in the reciprocal axes of the conventional cell.", "The remaining notes are on the crystal's structure and ground state.", "The gap of a halide in r²SCAN+rVV10 is typically 25 to 35% too narrow, by our tests."], "caution": "Some of these results are doubtful; see the notes after them.", "values": {"electron_mass_mₑ": 5.9, "electron_masses_by_direction_mₑ": {"at 15° from b": 2.8, "along a": 7.0, "normal to the ab plane": "over 50"}, "electron_mass_within_layers_mₑ": 4.0, "electron_density_of_states_mass_mₑ": 6.2, "effective_density_of_conduction_states_at_300_K_per_cm3": 3.8e+20, "conduction_bottom_at": "Γ", "distance_to_the_next_conduction_band_eV": 0.17, "hole_mass_mₑ": 19, "hole_masses_by_direction_mₑ": {"along a": 13, "at 15° from b": 15, "normal to the ab plane": "over 50"}, "hole_mass_within_layers_mₑ": 14, "hole_density_of_states_mass_mₑ": 14, "effective_density_of_valence_states_at_300_K_per_cm3": 1.4e+21, "valence_top_at": "near k = (−0.42, 0.3, 0.27)", "distance_to_the_next_valence_band_eV": 0.0}, "structure": {"cell": {"a": 4.407, "b": 8.58, "c": 8.568, "alpha": 69.79, "beta": 76.61, "gamma": 74.9}, "sites": [["La", "2i", 0.1524, 0.2637, 0.4235], ["N", "2i", 0.1289, -0.0225, -0.0049], ["Cl", "2i", -0.026, 0.3816, 0.703], ["Cl", "2i", 0.3434, 0.9282, 0.3698], ["Cl", "2i", 0.2758, 0.6858, 0.7928]], "relaxed_in": "r²SCAN+rVV10", "starting_structure": "a calculated one from the Alexandria database"}, "ground_state": {"method": "r²SCAN+rVV10", "program": "dft", "energy_above_hull_meV_per_atom": 105, "magnetic_order": "none"}, "notes_on_the_results": {"notes": ["Electrons, whose edge lies at Γ: 2.77 mₑ at 15° from b, 7.01 along a and 120 normal to the ab plane, with a harmonic mean of 5.85. Within the layers the mass runs from 2.77 mₑ at 15° from b to 7.01 along a, with a harmonic mean of 3.97. Their density-of-states mass, with all bands and valleys, is 6.16 mₑ. At the edge's own wavevector, the next band lies 0.32 eV higher. Among the states within 0.1 eV of the edge, that vertical distance falls to about 0.17 eV.", "Holes, whose edge lies at a point near k = (−0.42, 0.3, 0.27): 12.6 mₑ along a, 14.8 at 15° from b and 68 normal to the ab plane, with a harmonic mean of 18.6. Within the layers the mass runs from 12.6 mₑ along a to 14.8 at 15° from b, with a harmonic mean of 13.6. Their density-of-states mass, with all bands and valleys, is 14.4 mₑ. At the edge's own wavevector, the next band lies 0.15 eV lower. Among the states within 0.1 eV of the edge, that vertical distance falls to zero.", "The remaining notes are on the crystal's structure and ground state.", "The crystal's relaxation moved far from the starting structure."], "on_the_method": {"known_error": "We have no test on bands as narrow as its electrons' and holes', whose masses depend strongly on the functional, and whose real carriers often hop as small polarons."}}, "run_times": {"this_property": ["r²SCAN+rVV10 single point with band energies, 4 runs (10 atoms, 45 k-points): from 8 s (bands at 122 k-points) to 24 s (bands at 320 k-points) on 16 vCPUs (Intel Xeon), summing to 63 s.", "r²SCAN+rVV10 single point with band energies (10 atoms, 45 k-points, bands at 1 k-point): 20 s on 4 vCPUs (Intel Xeon).", "BoltzTraP2, band interpolation and Boltzmann transport (10 atoms, 17 bands, 389 irreducible k-points): 7 s on 4 vCPUs (Intel Xeon).", "Together these used 19 vCPU-minutes."]}}